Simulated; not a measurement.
{"formula": "RbPd2F5", "space_group": "Imma", "property": "refractive index and optical absorption", "method": {"name": "r²SCAN by independent particles, moved to HSE06's gap, without excitons, local fields, phonons or spin–orbit coupling", "program": "dft", "known_error": "We have no test on magnets, and in our tests on 54 other crystals with direct gaps over 1.2 eV, it missed the refractive index measured below the gap by 3% on average."}, "notes": ["The onsets share the error of HSE06's gap. In our one test on a magnet of a 4d or 5d metal HSE06's gap was about 2 eV wider than the measured one, and in 44 magnetic insulators of 3d metals it missed by 0.7 eV on average.", "The remaining notes are on the crystal's structure and ground state.", "r²SCAN can choose the wrong magnetic order, or give one to a crystal that really has none."], "caution": "Some of these results are doubtful; see the notes after them.", "values": {"refractive_index_at_long_wavelengths": 1.75, "electronic_permittivity": 3.06, "refractive_index_at_589_nm": 1.82, "refractive_index_at_589_nm_by_polarisation": {"along a": 1.76, "along b": 1.85, "along c": 1.85}, "birefringence_at_long_wavelengths": 0.078, "birefringence_at_589_nm": 0.09, "abbe_number": null, "onset_of_direct_absorption_at_1_per_μm_eV": 2.74, "onset_above_band_gap_eV": 0.17, "onset_of_direct_absorption_at_10_per_μm_eV": 3.89, "direct_absorption_at_589_nm_per_μm": 0, "efficiency_of_an_ideal_solar_cell_0.5_μm_thick_by_direct_absorption_percent": 7.0}, "structure": {"cell": {"a": 6.306, "b": 7.747, "c": 10.636}, "sites": [["Rb", "4e", 0, 0.25, 0.6007], ["Pd", "4a", 0, 0, 0], ["Pd", "4c", 0.25, 0.25, 0.25], ["F", "4e", 0, 0.25, 0.9098], ["F", "16j", 0.2341, 0.0705, 0.381]], "relaxed_in": "r²SCAN", "starting_structure": "a calculated one from the Materials Project"}, "ground_state": {"method": "r²SCAN", "program": "dft", "energy_above_hull_meV_per_atom": 4, "magnetic_order": "antiferromagnetic"}, "notes_on_the_results": {"notes": ["Every transition is moved up by 1.68 eV, which makes the least direct gap 2.58 eV, as in HSE06. That is also its band gap, to within 0.02 eV.", "The transition across r²SCAN's least direct gap, at Γ, is forbidden or nearly so: its Kane energy 2|p|²/m is under 0.01 eV. No transition at that point up to 3.0 eV higher has a mean Kane energy of 1 eV.", "Some polarisation reaches 1 per μm at 2.72 eV, and at 3.38 eV all of them do, a spread of 0.66 eV. By axis, it is first reached at 2.74 eV along a, 3.38 eV along b and 2.72 eV along c.", "Up to 10 eV, the mean ε₂, smoothed, has peaks of 3.0 at 4.2 eV, 3.7 at 7.3 eV and 3.6 at 7.9 eV.", "The mean index rises by 0.0727 from 656 to 486 nm, for an Abbe number of 11.2, which doesn't count, since the crystal absorbs at or near those wavelengths.", "Sunlight (AM1.5G) offers 5.4 mA/cm² above the band gap of 2.57 eV, of which a film 500 nm thick on a mirror, with no reflection at its front, absorbs 3.4. With only the radiative loss of a perfect absorber with that gap, a film's efficiency would be 7.0%. That is as uncertain as the absorption near the edge.", "The shift exceeds the gap that it corrects, so the strength of the absorption near the edge is uncertain. Where that absorption is strong, the index is uncertain too, even at long wavelengths. In a magnet one shift for all transitions is crude, and those within an ion's own shell, which colour many such crystals, are missing.", "The remaining notes are on the crystal's structure and ground state.", "Without a U, the gap in r²SCAN of a compound with moments on an open d shell can be several times too narrow."]}, "run_times": {"this_property": ["HSE06 single point with band energies (16 atoms, 36 k-points, bands at 2 k-points, spin-polarised): 54 s on 16 vCPUs (AMD EPYC).", "r²SCAN single point with independent-particle optics, 2 runs (16 atoms, 144 k-points, spin-polarised): 34 s (1 k-point for the optics, 42 empty bands) and 12 min (74 empty bands) on 16 vCPUs (AMD EPYC).", "Together these used 3.5 vCPU-hours."]}}